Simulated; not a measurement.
{"formula": "SrCa3Cu2O6", "space_group": "Cm", "property": "shifts of the vibrations at Γ with pressure", "method": {"name": "harmonic modes at Γ, from force constants by displacements in r²SCAN, in cells with 2% less and more volume, with the shape and atoms relaxed, in the same magnetic order", "program": "The DFT code, with our own scripts for the modes and their slopes", "known_error": "We haven't tested a magnet's slopes against measurement, but in 14 insulators without moments, half of 62 measured slopes, all under 10 cm⁻¹ per GPa, were met within 0.4."}, "notes": ["A Grüneisen parameter is −d ln ν/d ln V, and a slope is that times the frequency over the bulk modulus, both at zero pressure and 0 K.", "In our tests, two codes' Grüneisen parameters differed by up to 0.15 for lines above 170 cm⁻¹, and mostly by up to 0.4 for those from 90 to 150, and none under 90 was compared. For a line near 90 cm⁻¹ that pressure softens fast, they were −5.9 and −4.4.", "Polar modes are taken at their transverse frequencies.", "The magnetic order lowers the symmetry, and so splits some lines. Their means are given.", "The cell's angles change too, so the axes' changes needn't add up to the volume's.", "The remaining notes are on the crystal's structure and ground state.", "r²SCAN can choose the wrong magnetic order, or give one to a crystal that really has none."], "caution": "The crystal's structure or ground state is in some doubt; see the notes after the results.", "structure": {"cell": {"a": 12.707, "b": 3.81, "c": 6.638, "beta": 105.09}, "sites": [["Sr", "2a", 0, 0, 0], ["Ca", "2a", -0.0013, 0, 0.4995], ["Ca", "2a", 0.2966, 0, 0.1508], ["Ca", "2a", 0.2977, 0, 0.6468], ["Cu", "2a", 0.6478, 0, 0.8145], ["Cu", "2a", 0.6495, 0, 0.334], ["O", "2a", 0.1521, 0, 0.3342], ["O", "2a", 0.151, 0, 0.816], ["O", "2a", 0.4887, 0, 0.2563], ["O", "2a", 0.4881, 0, 0.7321], ["O", "2a", 0.8043, 0, 0.9033], ["O", "2a", 0.8082, 0, 0.4039]], "relaxed_in": "r²SCAN", "starting_structure": "a calculated one from the Materials Project"}, "values": {"highest_mode_slope_cm-1_per_GPa": 8.4, "highest_mode_gruneisen_parameter": 1.55, "least_gruneisen_parameter_of_modes_from_50_cm-1": 0.1, "modes": [{"frequency_cm-1": 120, "symmetry": "A′", "allowed_in": "Raman and infrared", "gruneisen_parameter": 0.1, "slope_cm-1_per_GPa": 0.1, "kinetic_energy_and_motion": "Cu 77%"}, {"frequency_cm-1": 133, "symmetry": "A″", "allowed_in": "Raman and infrared", "gruneisen_parameter": 2.3, "slope_cm-1_per_GPa": 2.6, "kinetic_energy_and_motion": "Sr 53%, Ca 25%"}, {"frequency_cm-1": 142, "symmetry": "A′", "allowed_in": "Raman and infrared", "gruneisen_parameter": 1.1, "slope_cm-1_per_GPa": 1.3, "kinetic_energy_and_motion": "Sr 39%, O 35%"}, {"frequency_cm-1": 142, "symmetry": "A″", "allowed_in": "Raman and infrared", "gruneisen_parameter": 1.9, "slope_cm-1_per_GPa": 2.3, "kinetic_energy_and_motion": "Cu 36%, Ca 27%, Sr 19%"}, {"frequency_cm-1": 150, "symmetry": "A″", "allowed_in": "Raman and infrared", "gruneisen_parameter": 2.0, "slope_cm-1_per_GPa": 2.6, "kinetic_energy_and_motion": "Ca 69%, Cu 21%"}, {"frequency_cm-1": 162, "symmetry": "A′", "allowed_in": "Raman and infrared", "gruneisen_parameter": 3.2, "slope_cm-1_per_GPa": 4.5, "kinetic_energy_and_motion": "O 50%, Cu 24%, Ca 23%"}, {"frequency_cm-1": 163, "symmetry": "A′", "allowed_in": "Raman and infrared", "gruneisen_parameter": 1.9, "slope_cm-1_per_GPa": 2.7, "kinetic_energy_and_motion": "Ca 44%, Cu 43%"}, {"frequency_cm-1": 181, "symmetry": "A″", "allowed_in": "Raman and infrared", "gruneisen_parameter": 2.13, "slope_cm-1_per_GPa": 3.3, "kinetic_energy_and_motion": "Ca 96%"}, {"frequency_cm-1": 183, "symmetry": "A′", "allowed_in": "Raman and infrared", "gruneisen_parameter": 1.53, "slope_cm-1_per_GPa": 2.4, "kinetic_energy_and_motion": "Sr 39%, Ca 32%, Cu 17%"}, {"frequency_cm-1": 187, "symmetry": "A′", "allowed_in": "Raman and infrared", "gruneisen_parameter": 1.27, "slope_cm-1_per_GPa": 2.0, "kinetic_energy_and_motion": "Cu 45%, Ca 21%, O 19%"}, {"frequency_cm-1": 193, "symmetry": "A″", "allowed_in": "Raman and infrared", "gruneisen_parameter": 2.13, "slope_cm-1_per_GPa": 3.5, "kinetic_energy_and_motion": "Ca 53%, Cu 29%"}, {"frequency_cm-1": 213, "symmetry": "A′", "allowed_in": "Raman and infrared", "gruneisen_parameter": 1.62, "slope_cm-1_per_GPa": 3.0, "kinetic_energy_and_motion": "Ca 63%, O 22%"}, {"frequency_cm-1": 229, "symmetry": "A′", "allowed_in": "Raman and infrared", "gruneisen_parameter": 2.4, "slope_cm-1_per_GPa": 4.7, "kinetic_energy_and_motion": "O 71%, Ca 25%"}, {"frequency_cm-1": 247, "symmetry": "A′", "allowed_in": "Raman and infrared", "gruneisen_parameter": 1.9, "slope_cm-1_per_GPa": 4.0, "kinetic_energy_and_motion": "Ca 47%, Cu 34%"}, {"frequency_cm-1": 280, "symmetry": "A′", "allowed_in": "Raman and infrared", "gruneisen_parameter": 1.63, "slope_cm-1_per_GPa": 3.9, "kinetic_energy_and_motion": "Ca 57%, O 20%, Sr 18%"}, {"frequency_cm-1": 286, "symmetry": "A′", "allowed_in": "Raman and infrared", "gruneisen_parameter": 1.63, "slope_cm-1_per_GPa": 4.0, "kinetic_energy_and_motion": "Ca 59%, O 28%"}, {"frequency_cm-1": 290, "symmetry": "A′", "allowed_in": "Raman and infrared", "gruneisen_parameter": 1.88, "slope_cm-1_per_GPa": 4.7, "kinetic_energy_and_motion": "Ca 53%, O 40%"}, {"frequency_cm-1": 305, "symmetry": "A′", "allowed_in": "Raman and infrared", "gruneisen_parameter": 1.51, "slope_cm-1_per_GPa": 4.0, "kinetic_energy_and_motion": "Ca 51%, O 43%"}, {"frequency_cm-1": 311, "symmetry": "A′", "allowed_in": "Raman and infrared", "gruneisen_parameter": 1.49, "slope_cm-1_per_GPa": 4.0, "kinetic_energy_and_motion": "O 77%, Ca 17%"}, {"frequency_cm-1": 313, "symmetry": "A″", "allowed_in": "Raman and infrared", "gruneisen_parameter": 1.47, "slope_cm-1_per_GPa": 4.0, "kinetic_energy_and_motion": "O 90%"}, {"frequency_cm-1": 324, "symmetry": "A″", "allowed_in": "Raman and infrared", "gruneisen_parameter": 1.55, "slope_cm-1_per_GPa": 4.3, "kinetic_energy_and_motion": "O 93%"}, {"frequency_cm-1": 339, "symmetry": "A″", "allowed_in": "Raman and infrared", "gruneisen_parameter": 1.54, "slope_cm-1_per_GPa": 4.5, "kinetic_energy_and_motion": "O 85%"}, {"frequency_cm-1": 361, "symmetry": "A′", "allowed_in": "Raman and infrared", "gruneisen_parameter": 1.17, "slope_cm-1_per_GPa": 3.6, "kinetic_energy_and_motion": "O 75%, Ca 17%"}, {"frequency_cm-1": 361, "symmetry": "A″", "allowed_in": "Raman and infrared", "gruneisen_parameter": 1.47, "slope_cm-1_per_GPa": 4.6, "kinetic_energy_and_motion": "O 87%"}, {"frequency_cm-1": 383, "symmetry": "A′", "allowed_in": "Raman and infrared", "gruneisen_parameter": 1.2, "slope_cm-1_per_GPa": 4.0, "kinetic_energy_and_motion": "O 84%"}, {"frequency_cm-1": 393, "symmetry": "A′", "allowed_in": "Raman and infrared", "gruneisen_parameter": 1.11, "slope_cm-1_per_GPa": 3.8, "kinetic_energy_and_motion": "O 89%"}, {"frequency_cm-1": 410, "symmetry": "A′", "allowed_in": "Raman and infrared", "gruneisen_parameter": 1.24, "slope_cm-1_per_GPa": 4.4, "kinetic_energy_and_motion": "O 85%"}, {"frequency_cm-1": 462, "symmetry": "A′", "allowed_in": "Raman and infrared", "gruneisen_parameter": 1.09, "slope_cm-1_per_GPa": 4.3, "kinetic_energy_and_motion": "O 93%; stretches Cu–O"}, {"frequency_cm-1": 475, "symmetry": "A′", "allowed_in": "Raman and infrared", "gruneisen_parameter": 1.24, "slope_cm-1_per_GPa": 5.1, "kinetic_energy_and_motion": "O 95%; stretches Cu–O"}, {"frequency_cm-1": 510, "symmetry": "A′", "allowed_in": "Raman and infrared", "gruneisen_parameter": 1.03, "slope_cm-1_per_GPa": 4.5, "kinetic_energy_and_motion": "O 92%; stretches Cu–O"}, {"frequency_cm-1": 544, "symmetry": "A′", "allowed_in": "Raman and infrared", "gruneisen_parameter": 1.04, "slope_cm-1_per_GPa": 4.9, "kinetic_energy_and_motion": "O 93%; stretches Cu–O"}, {"frequency_cm-1": 626, "symmetry": "A″", "allowed_in": "Raman and infrared", "gruneisen_parameter": 1.55, "slope_cm-1_per_GPa": 8.3, "kinetic_energy_and_motion": "O 86%; stretches Cu–O"}, {"frequency_cm-1": 631, "symmetry": "A″", "allowed_in": "Raman and infrared", "gruneisen_parameter": 1.55, "slope_cm-1_per_GPa": 8.4, "kinetic_energy_and_motion": "O 86%; stretches Cu–O"}], "bulk_modulus_GPa": 116, "percent_change_of_axes_for_1_percent_of_volume": {"a": 0.25, "b": 0.26, "c": 0.5}}, "ground_state": {"method": "r²SCAN", "program": "dft", "energy_above_hull_meV_per_atom": 11, "magnetic_order": "antiferromagnetic"}, "notes_on_the_results": {"notes": ["A separate calculation of its harmonic spectrum, by frozen waves, found no imaginary mode at its own wavevectors.", "The remaining notes are on the crystal's structure and ground state.", "Without a U, the gap in r²SCAN of a compound with moments on an open d shell can be several times too narrow."]}, "run_times": {"this_property": ["r²SCAN relaxation in a fixed cell, 9 runs (24 atoms, 140 k-points, spin-polarised): from 83 s to 2.2 min (both of those: 2 steps) on 16 vCPUs (AMD EPYC), summing to 17 min.", "r²SCAN finite-difference Γ-point phonons with their ground state, 3 runs (24 atoms, 80 k-points, spin-polarised): 32 to 78 min each on 16 vCPUs (Intel Xeon), summing to 2.5 h.", "Together these used 44 vCPU-hours."]}}